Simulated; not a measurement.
{"formula": "Sr2DyMoO6", "space_group": "P2_1/c", "property": "electric field gradients and quadrupole couplings", "method": {"name": "r²SCAN+U (U = 2.7 eV on Mo)", "program": "our DFT code", "known_error": "In our tests on 74 crystals, none a known magnet or with a U, 83 quadrupole couplings lay typically 10% from the measured ones, but small ones can be far off, and in four salts with nearly degenerate d orbitals Fe's Mössbauer splittings were mostly 1.6 to 3 times too large."}, "notes": ["The gradients are for atoms at rest. Vzz is the tensor's principal value of largest size. A coupling is the size of eQVzz/h, for the isotope's tabulated quadrupole moment Q (Stone, IAEA, INDC(NDS)-0833, 2021). A site's number counts its element's sites in the structure's order.", "The gradients are those of the magnetic state, whose order, uneven filling of the orbitals or slight distortion can give a site a gradient or an asymmetry that the structure's symmetry forbids. Where it makes a site's atoms differ, the largest is given. An NQR line leaves out the hyperfine field of that order, which would split it.", "Any hyperfine field from the 4f moments of Dy is left out.", "The remaining notes are on the crystal's structure and ground state.", "Dy is calculated as trivalent, with its 4f electrons held in the core, so their moment and levels are left out. Its PAW file is pslibrary's, regenerated with an added f projector that was set by agreement with VASP.", "The gap in r²SCAN+U may be too narrow, but a U on Mo or W can also open a gap in a crystal that is really a metal.", "r²SCAN+U can choose the wrong magnetic order, or give one to a crystal that really has none.", "A U can give moments to a compound with one d electron that really has none, as it does the metal SrVO₃, and VO₂, whose ions really pair."], "caution": "Some of these results are doubtful; see the notes after them.", "values": {"sites": {"Sr": {"Vzz_1e21_V_per_m2": -4.97, "asymmetry": 0.41, "isotope": "87Sr", "quadrupole_coupling_size_MHz": 36.6, "highest_NQR_line_MHz": 6.02}, "Dy": {"Vzz_1e21_V_per_m2": null}, "Mo": {"Vzz_1e21_V_per_m2": 9.6, "asymmetry": 0.26, "isotope": "95Mo", "quadrupole_coupling_size_MHz": 5.11, "highest_NQR_line_MHz": 1.51}, "O1": {"Vzz_1e21_V_per_m2": -2.25, "asymmetry": 0.95, "Vzz_axis": "at 83° to its shortest bond (to Mo)", "isotope": "17O", "quadrupole_coupling_size_MHz": 1.39, "highest_NQR_line_MHz": 0.372}, "O2": {"Vzz_1e21_V_per_m2": -0.77, "asymmetry": 0.73, "Vzz_axis": "at 78° to its shortest bond (to Mo)", "isotope": "17O", "quadrupole_coupling_size_MHz": 0.479, "highest_NQR_line_MHz": 0.132}, "O3": {"Vzz_1e21_V_per_m2": -2.77, "asymmetry": 0.47, "Vzz_axis": "at 84° to its shortest bond (to Mo)", "isotope": "17O", "quadrupole_coupling_size_MHz": 1.71, "highest_NQR_line_MHz": 0.494}}}, "structure": {"cell": {"a": 5.77, "b": 5.832, "c": 10.037, "beta": 124.49}, "sites": [["Sr", "4e", 0.2569, 0.0379, 0.7521], ["Dy", "2a", 0, 0, 0], ["Mo", "2d", 0.5, 0, 0.5], ["O", "4e", 0.189, 0.0207, 0.2638], ["O", "4e", 0.2641, 0.6876, 0.0349], ["O", "4e", 0.3485, 0.2192, 0.0415]], "relaxed_in": "r²SCAN+U (U = 2.7 eV on Mo)", "starting_structure": "a calculated one from the Materials Project"}, "ground_state": {"method": "r²SCAN+U", "program": "our DFT code", "energy_above_hull_meV_per_atom": 0, "magnetic_order_without_4f_moments": "ferromagnetic"}, "notes_on_the_results": {"notes": ["In 10²¹ V/m², Vzz comes out as +10.4 (asymmetry 0.34) at Dy. That isn't given as a value, since the 4f electrons are frozen as a round shell, which leaves out their own gradient.", "By Löwdin's projections, O1's p orbital along the axis of Vzz holds 1.71 electrons, and the two across it 1.64 each on average; O2's p orbital along the axis of Vzz holds 1.66 electrons, and the two across it 1.64 each on average; O3's p orbital along the axis of Vzz holds 1.71 electrons, and the two across it 1.64 each on average. These counts move charge from anions to cations, so they compare only between sites with like neighbours, and to about 0.03 electron. In our tests an imbalance of under 0.2 electron followed the gradient poorly.", "Where the asymmetry is near 1, Vzz's sign and axis say little.", "The remaining notes are on the crystal's structure and ground state.", "The electrons with a U may settle in several states, and this is the lowest that a search found in this cell."]}, "run_times": {"this_property": ["Our DFT code, r²SCAN+U single point with electric field gradients (20 atoms, 192 k-points, spin-polarised): 40 s on 16 vCPUs (AMD EPYC).", "Our DFT code, r²SCAN+U single point (20 atoms, 192 k-points, spin-polarised): 53 s on 16 vCPUs (AMD EPYC).", "Together these used 25 vCPU-minutes."]}}